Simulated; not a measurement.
{"formula": "CaLa3VO8", "space_group": "Cmcm", "property": "refractive index and optical absorption", "method": {"name": "r²SCAN by independent particles, moved to HSE06's gap, without excitons, local fields, phonons or spin–orbit coupling", "program": "dft", "known_error": "In our tests on 54 crystals with direct gaps over 1.2 eV, it missed the refractive index measured below the gap by 3% on average, while Abbe numbers were about a quarter too high, and absorption near the edge was often only half the measured."}, "notes": ["r²SCAN misplaces the f levels of La, so the transitions from or to them are unreliable.", "The onsets share the error of HSE06's gap. In our tests on 25 oxides of early transition metals to which it gave 2 to 4 eV, HSE06 missed the measured gap, mostly an edge of absorption, by 0.4 eV on average, and was usually too wide.", "Coordinates of k are in the reciprocal axes of the conventional cell.", "The remaining notes are on the crystal's structure and ground state.", "In our tests on thirteen oxides of pentavalent V, the gap in r²SCAN was from 13% narrower than the measured one to 30% wider, and more often wider."], "structure": {"cell": {"a": 5.937, "b": 18.088, "c": 7.614}, "sites": [["Ca", "4c", 0, 0.2139, 0.25], ["La", "4c", 0, 0.0158, 0.25], ["La", "8f", 0, 0.3954, 0.5136], ["V", "4c", 0, 0.8028, 0.25], ["O", "8e", 0.2573, 0, 0], ["O", "8f", 0, 0.2485, 0.5626], ["O", "8g", 0.2439, 0.8554, 0.25], ["O", "8g", 0.2453, 0.1221, 0.25]], "relaxed_in": "r²SCAN", "starting_structure": "a guess, made by putting other elements into another crystal's structure, and relaxing or resizing it with learned potentials"}, "values": {"refractive_index_at_long_wavelengths": 1.98, "electronic_permittivity": 3.92, "refractive_index_at_589_nm": 2.02, "refractive_index_at_589_nm_by_polarisation": {"along a": 2.04, "along b": 2.0, "along c": 2.03}, "birefringence_at_long_wavelengths": 0.038, "birefringence_at_589_nm": 0.041, "abbe_number": 32, "onset_of_direct_absorption_at_1_per_μm_eV": 4.34, "onset_above_band_gap_eV": 0.39, "onset_of_direct_absorption_at_10_per_μm_eV": 5.08, "direct_absorption_at_589_nm_per_μm": 0, "efficiency_of_an_ideal_solar_cell_0.5_μm_thick_by_direct_absorption_percent": 0.0}, "ground_state": {"method": "r²SCAN", "program": "dft", "energy_above_hull_meV_per_atom": 0, "magnetic_order": "none"}, "notes_on_the_results": {"notes": ["Every transition is moved up by 1.12 eV, which makes the least direct gap 3.97 eV, as in HSE06. That is also its band gap, to within 0.02 eV.", "The transition across r²SCAN's least direct gap, at the zone-boundary point k = (0, 1, 0), is forbidden or nearly so: its Kane energy 2|p|²/m is under 0.01 eV. The first transition at that point whose mean Kane energy is 1 eV or more lies 1.90 eV higher.", "Direct absorption that is under 1 per μm, but can still matter in a thick piece, begins at the least direct gap of 3.97 eV.", "The polarisations' onsets lie close together: their spread, from where one reaches 1 per μm to where all do, is 0.04 eV.", "Up to 11 eV, the mean ε₂, smoothed by 0.1 eV, has peaks of 4.9 at 7.2 eV, 5.5 at 8.3 eV and 4.9 at 9.5 eV."]}, "run_times": {"this_property": ["HSE06 single point with band energies (26 atoms, 36 k-points, bands at 6 k-points): 40 s on 16 vCPUs (AMD EPYC).", "r²SCAN single point with independent-particle optics (26 atoms, 48 k-points, 281 bands, k·p interpolation between the k-points): 3.2 min on 4 vCPUs (AMD EPYC).", "r²SCAN single point with independent-particle optics (26 atoms, 48 k-points, 1 k-point for the optics, 135 empty bands): 53 s on 4 vCPUs (AMD EPYC).", "Together these used 27 vCPU-minutes."]}}